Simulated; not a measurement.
{"formula": "Na3Bi2NpTe6", "space_group": "C2/m", "property": "refractive index and optical absorption", "method": {"name": "r²SCAN+rVV10 by independent particles, moved to HSE06's gap, without excitons, local fields, phonons or spin–orbit coupling", "program": "dft", "known_error": "In our test on PbTe, whose gap spin–orbit coupling nearly closes, this method falsely made it a solar cell of 28% efficiency."}, "notes": ["In a magnet one shift for all transitions is crude, and those within an ion's own shell, which colour many such crystals, are missing. With Bi and Np, spin–orbit coupling could lower the edge by anything from almost nothing to about 1.2 eV, and no value from this spectrum is corrected for that. If p, d or f levels of Bi, Np and Te form a band edge, spin–orbit coupling mixes them, which can brighten a weak or forbidden transition, though not one that parity forbids, and can shrink the spread between polarisations. r²SCAN+rVV10 misplaces the f levels of Np, so the transitions from or to them are unreliable.", "Spin–orbit coupling, which is left out, splits a partly filled f shell, and may change the gap and this spectrum markedly.", "The onsets share the error of HSE06's gap. We have no test on such magnets, and in our tests on four magnetic dioxides of actinides HSE06 missed the measured gap by 0.3 eV on average.", "The remaining notes are on the crystal's structure and ground state.", "A partly filled 5f shell has several states in r²SCAN, and a calculation can end in one that is up to 0.1 eV per atom above the lowest, with another gap and another ranking of the magnetic orders.", "The ground state's moments on neptunium are the spins alone, without the orbital moments that spin–orbit coupling brings. The real moments on neptunium, and their order, may be quite different, or they may vanish.", "The ground state's band edges weren't searched for again with spin–orbit coupling, so its gap with that may be too wide. The ground state's two gaps alone don't show whether spin–orbit coupling has inverted the bands.", "With moments on an open 5f shell, the gap in r²SCAN+rVV10 was typically one to two thirds of HSE06's in our tests, both without spin–orbit coupling, which may narrow them.", "With spin–orbit coupling a gap in r²SCAN+rVV10 is usually too narrow, unless the bands are inverted, so it needn't be nearer the real one than the gap without.", "r²SCAN+rVV10 can choose the wrong magnetic order, or give one to a crystal that really has none."], "caution": "Some of these results are doubtful; see the notes after them.", "structure": {"cell": {"a": 7.751, "b": 13.424, "c": 7.922, "beta": 108.99}, "sites": [["Na", "2a", 0, 0, 0], ["Na", "4g", 0, 0.3303, 0], ["Bi", "4h", 0, 0.1665, 0.5], ["Np", "2d", 0, 0.5, 0.5], ["Te", "4i", 0.245, 0, 0.7428], ["Te", "8j", 0.2479, 0.332, 0.7406]], "relaxed_in": "r²SCAN+rVV10", "starting_structure": "a calculated one from the Alexandria database"}, "values": {"refractive_index_at_long_wavelengths": 3.05, "electronic_permittivity": 9.27, "refractive_index_at_589_nm": 3.53, "refractive_index_at_589_nm_by_polarisation": {"perpendicular to the ab plane": 3.27, "along b": 3.65, "along a": 3.65}, "birefringence_at_long_wavelengths": 0.223, "birefringence_at_589_nm": 0.388, "abbe_number": null, "onset_of_direct_absorption_at_1_per_μm_eV": 2.46, "onset_above_band_gap_eV": 0.23, "onset_of_direct_absorption_at_10_per_μm_eV": 2.7, "direct_absorption_at_589_nm_per_μm": 0, "efficiency_of_an_ideal_solar_cell_0.5_μm_thick_by_direct_absorption_percent": 12.1}, "ground_state": {"method": "r²SCAN+rVV10", "program": "dft", "energy_above_hull_meV_per_atom": 3, "magnetic_order": "antiferromagnetic"}, "notes_on_the_results": {"notes": ["Spin–orbit coupling takes much of r²SCAN+rVV10's gap, so this spectrum, which lacks it, may be far from the real one.", "Every transition is moved up by 0.78 eV, which makes the least direct gap 2.32 eV, as in HSE06. The band gap in HSE06 is 2.23 eV, and without phonons nothing is absorbed between the two.", "The transition across r²SCAN+rVV10's least direct gap is forbidden or nearly so: its Kane energy 2|p|²/m is under 0.01 eV. The first transition at that point whose mean Kane energy is 1 eV or more lies 0.53 eV higher.", "Some polarisation reaches 1 per μm at 2.42 eV, and at 2.51 eV all of them do, a spread of 0.09 eV. The first polarisation lies nearly perpendicular to the ab plane and the last at 4° from b, 90° apart.", "Up to 9 eV, the mean ε₂, smoothed by 0.1 eV, has peaks of 24 at 3.8 eV and 6.4 at 6.7 eV.", "The mean index rises by 0.6537 from 656 to 486 nm, for an Abbe number of 3.9, which doesn't count, since the crystal absorbs at or near those wavelengths.", "Sunlight (AM1.5G) offers 10.1 mA/cm² above the band gap of 2.23 eV, of which a film 500 nm thick on a mirror, with no reflection at its front, absorbs 6.8 by direct transitions. With only the radiative loss of a perfect absorber with that gap, a film's efficiency would be 12.1%.", "The remaining notes are on the crystal's structure and ground state.", "The spins lie 7.8 Å or more apart and hardly couple, so they would be paramagnetic at all but the lowest temperatures."]}, "run_times": {"this_property": ["HSE06 single point with band energies, 2 runs (24 atoms, 12 k-points, bands at 9 k-points, spin-polarised): 27 to 48 min each on 32 vCPUs (Intel Xeon).", "PBEsol+U single point, with its SCF unconverged (24 atoms, 4 k-points, spin-polarised): 3.0 min on 4 vCPUs (Intel Xeon).", "PBEsol+U single point, 2 runs (24 atoms, 4 k-points, spin-polarised): 30 s to 12 min each on 4 vCPUs (Intel Xeon).", "PBEsol+U search for the lowest filling of the orbitals (24 atoms, 4 k-points, spin-polarised, light settings): 9.9 min on 4 vCPUs (Intel Xeon).", "r²SCAN+rVV10 single point with independent-particle optics, 2 runs (24 atoms, 64 k-points, spin-polarised): 6.5 min (1 k-point for the optics, 71 empty bands) and 4.4 h (158 empty bands, k·p interpolation between the k-points) on 16 vCPUs (Intel Xeon).", "Together these used 114 vCPU-hours."]}}